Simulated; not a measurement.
{"formula": "NaUO2(BO3)", "space_group": "Pbcm", "property": "infrared spectrum", "method": {"name": "r²SCAN, from the harmonic vibrations at Γ and the Born charges", "program": "dft", "known_error": "In our tests of r²SCAN on 200 measured infrared and Raman lines of 41 crystals, half of the frequencies were within 1.6% and nine in ten within 7%, soft ones worst, but no intensity was compared with a measurement."}, "notes": ["By symmetry, the optical modes are 14Ag + 15B1g + 10B2g + 9B3g, seen in Raman spectra alone; 9B1u + 14B2u + 13B3u, seen in infrared spectra alone; and 9Au, seen in neither.", "Only a few kinds of bond are examined in naming a mode's motion, so it may also stretch others.", "The lines are at their harmonic, transverse frequencies. Stability away from Γ wasn't calculated. Intensities are areas, averaged over directions and for a mole of the formula as it's written. A relative one has the largest as 100, and is null where symmetry forbids the line. Brackets give the direction of the field that is absorbed. Only the main shares of the kinetic energy are given.", "In our test on UO₂F₂, two programs' U–O stretches differed by 5 to 7%.", "The values leave out spin–orbit coupling.", "The remaining notes are on the crystal's structure and ground state.", "Where empty 5f levels set the gap, that in r²SCAN can be far narrower than a hybrid functional's, and we haven't tested it against measurement.", "With spin–orbit coupling a gap in r²SCAN is usually too narrow, so it needn't be nearer the real one than the gap without."], "caution": "Some of these results are doubtful; see the notes after them.", "structure": {"cell": {"a": 5.819, "b": 10.651, "c": 6.869}, "sites": [["Na", "4c", 0.1064, 0.25, 0], ["U", "4d", 0.4, 0.5662, 0.25], ["B", "4d", 0.2964, 0.8513, 0.25], ["O", "4d", 0.16, 0.4576, 0.25], ["O", "4d", 0.1773, 0.741, 0.25], ["O", "4d", 0.3525, 0.1724, 0.25], ["O", "8e", 0.3666, 0.5887, 0.5826]], "relaxed_in": "r²SCAN", "starting_structure": "a measured one from the Crystallography Open Database"}, "values": {"infrared_active_lines": 36, "strongest_line_cm-1": 1158, "its_intensity_km_per_mol": 2082, "total_intensity_km_per_mol": 7327, "highest_polar_longitudinal_frequency_cm-1": 1408, "lines": [{"frequency_cm-1": 18, "symmetry": "B2g", "relative_intensity": null, "raman_active": true, "kinetic_energy": "Na 93%"}, {"frequency_cm-1": 21, "symmetry": "B1u (∥ c)", "relative_intensity": 0, "raman_active": false, "kinetic_energy": "Na 94%"}, {"frequency_cm-1": 57, "symmetry": "Au", "relative_intensity": null, "raman_active": false, "kinetic_energy": "U 80%, O 16%"}, {"frequency_cm-1": 59, "symmetry": "B2u (∥ b)", "relative_intensity": 0, "raman_active": false, "kinetic_energy": "U 68%, O 26%"}, {"frequency_cm-1": 67, "symmetry": "B2u (∥ b)", "relative_intensity": 3, "raman_active": false, "kinetic_energy": "Na 86%"}, {"frequency_cm-1": 86, "symmetry": "Ag", "relative_intensity": null, "raman_active": true, "kinetic_energy": "U 81%"}, {"frequency_cm-1": 88, "symmetry": "B1g", "relative_intensity": null, "raman_active": true, "kinetic_energy": "U 55%, Na 35%"}, {"frequency_cm-1": 91, "symmetry": "Au", "relative_intensity": null, "raman_active": false, "kinetic_energy": "O 86%"}, {"frequency_cm-1": 92, "symmetry": "Ag", "relative_intensity": null, "raman_active": true, "kinetic_energy": "U 78%, O 18%"}, {"frequency_cm-1": 93, "symmetry": "B1g", "relative_intensity": null, "raman_active": true, "kinetic_energy": "Na 55%, U 35%"}, {"frequency_cm-1": 100, "symmetry": "B2g", "relative_intensity": null, "raman_active": true, "kinetic_energy": "U 59%, O 22%, Na 17%"}, {"frequency_cm-1": 104, "symmetry": "B3u (∥ a)", "relative_intensity": 0, "raman_active": false, "kinetic_energy": "U 76%, O 23%"}, {"frequency_cm-1": 106, "symmetry": "B1g", "relative_intensity": null, "raman_active": true, "kinetic_energy": "U 58%, O 30%"}, {"frequency_cm-1": 110, "symmetry": "B1u (∥ c)", "relative_intensity": 0, "raman_active": false, "kinetic_energy": "O 87%"}, {"frequency_cm-1": 115, "symmetry": "B3g", "relative_intensity": null, "raman_active": true, "kinetic_energy": "U 61%, O 21%, Na 16%"}, {"frequency_cm-1": 126, "symmetry": "B3g", "relative_intensity": null, "raman_active": true, "kinetic_energy": "O 73%, Na 16%"}, {"frequency_cm-1": 129, "symmetry": "Ag", "relative_intensity": null, "raman_active": true, "kinetic_energy": "O 90%"}, {"frequency_cm-1": 136, "symmetry": "B1g", "relative_intensity": null, "raman_active": true, "kinetic_energy": "O 76%, U 17%"}, {"frequency_cm-1": 144, "symmetry": "B2g", "relative_intensity": null, "raman_active": true, "kinetic_energy": "O 78%, Na 22%"}, {"frequency_cm-1": 161, "symmetry": "B3u (∥ a)", "relative_intensity": 0, "raman_active": false, "kinetic_energy": "O 71%, Na 20%"}, {"frequency_cm-1": 162, "symmetry": "Au", "relative_intensity": null, "raman_active": false, "kinetic_energy": "Na 52%, O 45%"}, {"frequency_cm-1": 169, "symmetry": "B1u (∥ c)", "relative_intensity": 2, "raman_active": false, "kinetic_energy": "Na 67%, O 17%, U 16%"}, {"frequency_cm-1": 170, "symmetry": "B2g", "relative_intensity": null, "raman_active": true, "kinetic_energy": "Na 44%, O 36%, U 20%"}, {"frequency_cm-1": 177, "symmetry": "B3g", "relative_intensity": null, "raman_active": true, "kinetic_energy": "Na 50%, O 39%"}, {"frequency_cm-1": 181, "symmetry": "B2u (∥ b)", "relative_intensity": 0, "raman_active": false, "kinetic_energy": "O 80%"}, {"frequency_cm-1": 182, "symmetry": "Ag", "relative_intensity": null, "raman_active": true, "kinetic_energy": "Na 83%"}, {"frequency_cm-1": 195, "symmetry": "B3u (∥ a)", "relative_intensity": 4, "raman_active": false, "kinetic_energy": "Na 65%, O 31%"}, {"frequency_cm-1": 205, "symmetry": "Au", "relative_intensity": null, "raman_active": false, "kinetic_energy": "O 74%, Na 20%", "motion": "turns BO₃ groups"}, {"frequency_cm-1": 208, "symmetry": "B1g", "relative_intensity": null, "raman_active": true, "kinetic_energy": "Na 48%, O 44%"}, {"frequency_cm-1": 221, "symmetry": "B2u (∥ b)", "relative_intensity": 1, "raman_active": false, "kinetic_energy": "Na 83%"}, {"frequency_cm-1": 229, "symmetry": "B3u (∥ a)", "relative_intensity": 0, "raman_active": false, "kinetic_energy": "O 73%"}, {"frequency_cm-1": 239, "symmetry": "B3g", "relative_intensity": null, "raman_active": true, "kinetic_energy": "O 90%"}, {"frequency_cm-1": 239, "symmetry": "B1u (∥ c)", "relative_intensity": 48, "raman_active": false, "kinetic_energy": "O 69%"}, {"frequency_cm-1": 239, "symmetry": "B2u (∥ b)", "relative_intensity": 2, "raman_active": false, "kinetic_energy": "O 84%"}, {"frequency_cm-1": 240, "symmetry": "B1g", "relative_intensity": null, "raman_active": true, "kinetic_energy": "O 51%, Na 43%"}, {"frequency_cm-1": 241, "symmetry": "B2g", "relative_intensity": null, "raman_active": true, "kinetic_energy": "O 81%"}, {"frequency_cm-1": 242, "symmetry": "Ag", "relative_intensity": null, "raman_active": true, "kinetic_energy": "O 77%"}, {"frequency_cm-1": 242, "symmetry": "B3g", "relative_intensity": null, "raman_active": true, "kinetic_energy": "O 88%", "motion": "turns BO₃ groups"}, {"frequency_cm-1": 246, "symmetry": "B1u (∥ c)", "relative_intensity": 0, "raman_active": false, "kinetic_energy": "O 93%"}, {"frequency_cm-1": 250, "symmetry": "B2u (∥ b)", "relative_intensity": 0, "raman_active": false, "kinetic_energy": "O 85%"}, {"frequency_cm-1": 253, "symmetry": "Ag", "relative_intensity": null, "raman_active": true, "kinetic_energy": "O 91%"}, {"frequency_cm-1": 254, "symmetry": "Au", "relative_intensity": null, "raman_active": false, "kinetic_energy": "O 79%"}, {"frequency_cm-1": 260, "symmetry": "B1g", "relative_intensity": null, "raman_active": true, "kinetic_energy": "O 77%"}, {"frequency_cm-1": 262, "symmetry": "B2g", "relative_intensity": null, "raman_active": true, "kinetic_energy": "O 87%", "motion": "shifts BO₃ groups"}, {"frequency_cm-1": 271, "symmetry": "B1u (∥ c)", "relative_intensity": 2, "raman_active": false, "kinetic_energy": "O 100%", "motion": "turns BO₃ groups"}, {"frequency_cm-1": 273, "symmetry": "B3u (∥ a)", "relative_intensity": 0, "raman_active": false, "kinetic_energy": "O 91%"}, {"frequency_cm-1": 274, "symmetry": "Au", "relative_intensity": null, "raman_active": false, "kinetic_energy": "O 85%", "motion": "shifts BO₃ groups"}, {"frequency_cm-1": 287, "symmetry": "B2u (∥ b)", "relative_intensity": 19, "raman_active": false, "kinetic_energy": "O 66%, U 20%", "motion": "shifts BO₃ groups"}, {"frequency_cm-1": 289, "symmetry": "B2g", "relative_intensity": null, "raman_active": true, "kinetic_energy": "O 82%"}, {"frequency_cm-1": 296, "symmetry": "Ag", "relative_intensity": null, "raman_active": true, "kinetic_energy": "O 83%", "motion": "shifts BO₃ groups"}, {"frequency_cm-1": 300, "symmetry": "B3g", "relative_intensity": null, "raman_active": true, "kinetic_energy": "O 87%"}, {"frequency_cm-1": 301, "symmetry": "B1u (∥ c)", "relative_intensity": 0, "raman_active": false, "kinetic_energy": "O 92%"}, {"frequency_cm-1": 303, "symmetry": "B3g", "relative_intensity": null, "raman_active": true, "kinetic_energy": "O 85%", "motion": "shifts BO₃ groups"}, {"frequency_cm-1": 309, "symmetry": "Au", "relative_intensity": null, "raman_active": false, "kinetic_energy": "O 98%"}, {"frequency_cm-1": 311, "symmetry": "B2g", "relative_intensity": null, "raman_active": true, "kinetic_energy": "O 95%", "motion": "turns BO₃ groups"}, {"frequency_cm-1": 312, "symmetry": "B1g", "relative_intensity": null, "raman_active": true, "kinetic_energy": "O 87%", "motion": "shifts BO₃ groups"}, {"frequency_cm-1": 312, "symmetry": "B3u (∥ a)", "relative_intensity": 5, "raman_active": false, "kinetic_energy": "O 69%, U 17%", "motion": "shifts BO₃ groups"}, {"frequency_cm-1": 354, "symmetry": "B2u (∥ b)", "relative_intensity": 8, "raman_active": false, "kinetic_energy": "O 90%", "motion": "turns BO₃ groups"}, {"frequency_cm-1": 370, "symmetry": "Ag", "relative_intensity": null, "raman_active": true, "kinetic_energy": "O 89%", "motion": "turns BO₃ groups"}, {"frequency_cm-1": 387, "symmetry": "B3u (∥ a)", "relative_intensity": 2, "raman_active": false, "kinetic_energy": "O 89%", "motion": "turns BO₃ groups"}, {"frequency_cm-1": 400, "symmetry": "B1g", "relative_intensity": null, "raman_active": true, "kinetic_energy": "O 84%", "motion": "turns BO₃ groups"}, {"frequency_cm-1": 555, "symmetry": "B1u (∥ c)", "relative_intensity": 0, "raman_active": false, "kinetic_energy": "O 88%", "motion": "bends BO₃ groups"}, {"frequency_cm-1": 573, "symmetry": "B2g", "relative_intensity": null, "raman_active": true, "kinetic_energy": "O 85%", "motion": "bends BO₃ groups"}, {"frequency_cm-1": 583, "symmetry": "Au", "relative_intensity": null, "raman_active": false, "kinetic_energy": "O 91%", "motion": "bends BO₃ groups"}, {"frequency_cm-1": 599, "symmetry": "B1g", "relative_intensity": null, "raman_active": true, "kinetic_energy": "O 87%", "motion": "bends BO₃ groups"}, {"frequency_cm-1": 603, "symmetry": "B3g", "relative_intensity": null, "raman_active": true, "kinetic_energy": "O 89%", "motion": "bends BO₃ groups"}, {"frequency_cm-1": 609, "symmetry": "Ag", "relative_intensity": null, "raman_active": true, "kinetic_energy": "O 89%", "motion": "bends BO₃ groups"}, {"frequency_cm-1": 621, "symmetry": "B3u (∥ a)", "relative_intensity": 4, "raman_active": false, "kinetic_energy": "O 93%", "motion": "bends BO₃ groups"}, {"frequency_cm-1": 625, "symmetry": "B2u (∥ b)", "relative_intensity": 5, "raman_active": false, "kinetic_energy": "O 80%, B 20%", "motion": "bends BO₃ groups"}, {"frequency_cm-1": 672, "symmetry": "B2u (∥ b)", "relative_intensity": 7, "raman_active": false, "kinetic_energy": "B 62%, O 38%", "motion": "bends BO₃ groups"}, {"frequency_cm-1": 673, "symmetry": "Ag", "relative_intensity": null, "raman_active": true, "kinetic_energy": "B 70%, O 30%", "motion": "bends BO₃ groups"}, {"frequency_cm-1": 681, "symmetry": "B3u (∥ a)", "relative_intensity": 4, "raman_active": false, "kinetic_energy": "B 69%, O 31%", "motion": "bends BO₃ groups"}, {"frequency_cm-1": 690, "symmetry": "B1g", "relative_intensity": null, "raman_active": true, "kinetic_energy": "B 68%, O 32%", "motion": "bends BO₃ groups"}, {"frequency_cm-1": 767, "symmetry": "B1g", "relative_intensity": null, "raman_active": true, "kinetic_energy": "O 97%", "motion": "stretches U–O"}, {"frequency_cm-1": 769, "symmetry": "B3u (∥ a)", "relative_intensity": 0, "raman_active": false, "kinetic_energy": "O 96%", "motion": "stretches U–O"}, {"frequency_cm-1": 776, "symmetry": "B2u (∥ b)", "relative_intensity": 0, "raman_active": false, "kinetic_energy": "O 97%", "motion": "stretches U–O"}, {"frequency_cm-1": 786, "symmetry": "Ag", "relative_intensity": null, "raman_active": true, "kinetic_energy": "O 99%", "motion": "stretches U–O"}, {"frequency_cm-1": 831, "symmetry": "Ag", "relative_intensity": null, "raman_active": true, "kinetic_energy": "O 85%", "motion": "stretches U–O"}, {"frequency_cm-1": 831, "symmetry": "B2u (∥ b)", "relative_intensity": 16, "raman_active": false, "kinetic_energy": "O 85%", "motion": "stretches U–O"}, {"frequency_cm-1": 847, "symmetry": "B1g", "relative_intensity": null, "raman_active": true, "kinetic_energy": "O 88%", "motion": "stretches U–O"}, {"frequency_cm-1": 873, "symmetry": "B3u (∥ a)", "relative_intensity": 24, "raman_active": false, "kinetic_energy": "O 88%", "motion": "stretches U–O"}, {"frequency_cm-1": 968, "symmetry": "B2u (∥ b)", "relative_intensity": 1, "raman_active": false, "kinetic_energy": "O 99%", "motion": "stretches B–O symmetrically"}, {"frequency_cm-1": 971, "symmetry": "B1g", "relative_intensity": null, "raman_active": true, "kinetic_energy": "O 99%", "motion": "stretches B–O symmetrically"}, {"frequency_cm-1": 974, "symmetry": "Ag", "relative_intensity": null, "raman_active": true, "kinetic_energy": "O 100%", "motion": "stretches B–O symmetrically"}, {"frequency_cm-1": 976, "symmetry": "B3u (∥ a)", "relative_intensity": 0, "raman_active": false, "kinetic_energy": "O 100%", "motion": "stretches B–O symmetrically"}, {"frequency_cm-1": 1158, "symmetry": "B1u (∥ c)", "relative_intensity": 100, "raman_active": false, "kinetic_energy": "B 74%, O 26%", "motion": "stretches B–O antisymmetrically"}, {"frequency_cm-1": 1166, "symmetry": "Au", "relative_intensity": null, "raman_active": false, "kinetic_energy": "B 75%, O 25%", "motion": "stretches B–O antisymmetrically"}, {"frequency_cm-1": 1186, "symmetry": "B2g", "relative_intensity": null, "raman_active": true, "kinetic_energy": "B 72%, O 28%", "motion": "stretches B–O antisymmetrically"}, {"frequency_cm-1": 1194, "symmetry": "B3g", "relative_intensity": null, "raman_active": true, "kinetic_energy": "B 72%, O 28%", "motion": "stretches B–O antisymmetrically"}, {"frequency_cm-1": 1296, "symmetry": "Ag", "relative_intensity": null, "raman_active": true, "kinetic_energy": "B 76%, O 24%", "motion": "stretches B–O antisymmetrically"}, {"frequency_cm-1": 1298, "symmetry": "B3u (∥ a)", "relative_intensity": 7, "raman_active": false, "kinetic_energy": "B 76%, O 24%", "motion": "stretches B–O antisymmetrically"}, {"frequency_cm-1": 1313, "symmetry": "B2u (∥ b)", "relative_intensity": 82, "raman_active": false, "kinetic_energy": "B 74%, O 26%", "motion": "stretches B–O antisymmetrically"}, {"frequency_cm-1": 1406, "symmetry": "B1g", "relative_intensity": null, "raman_active": true, "kinetic_energy": "B 72%, O 28%", "motion": "stretches B–O antisymmetrically"}]}, "ground_state": {"method": "r²SCAN", "program": "dft", "energy_above_hull_meV_per_atom": 0, "magnetic_order": "none"}, "notes_on_the_results": {"notes": ["The second strongest line, at 1313 cm⁻¹, is 82% as strong as the strongest, so a small error could make them change places.", "The Born charges, as means over directions and each element's atoms, are 1.25 for Na, 5.40 for U, 2.62 for B and −1.85 for O. A line's dipole needn't follow from the mean Born charges, since their principal values run from 4.21 to 6.49 for U, from 0.92 to 3.80 for B and from −3.96 to −0.52 for O.", "The polar mode at 21 cm⁻¹ is so soft that a small error in the forces would move it far.", "The lowest vibration at Γ, at 18 cm⁻¹, is too near zero to tell whether the crystal would distort."]}, "run_times": {"this_property": ["r²SCAN DFPT Γ-point phonons, permittivity and Born charges with their ground state (32 atoms, 36 k-points, 144-point k-mesh for the field's response in a reduced basis): 19 min on 16 vCPUs (Intel Xeon)."]}}